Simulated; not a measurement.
{"formula": "FeSiO3", "space_group": "Pbca", "property": "magnetic ordering temperature, exchange couplings and magnons", "method": {"name": "r²SCAN+U (U = 2.5 eV on Fe) fit to collinear orders' energies, with a classical Monte Carlo", "program": "The DFT code and UppASD 6.0.2", "known_error": "On oxides and fluorides with a U it was mostly too low, and came within a quarter of the measured ordering temperature for 7 of 9 in our first test but only 1 of 11 in a second, where it gave 0.1 to 2 times the measured one, and it was far too high for a ferromagnetic iodide."}, "notes": ["The couplings are from the energies of collinear orders, with the relaxed crystal held. 23 runs were made, in cells of up to 160 atoms. The k-meshes have 6 to 12 points.", "The magnons are from linear spin-wave theory without anisotropy.", "The Curie–Weiss temperature is much rougher than an ordering temperature, and can have the wrong sign where couplings compete.", "A coupling's neighbours are the number of such pairs that an atom of its first site has, on average.", "With the same couplings, quantum spins S would have mean-field and Curie–Weiss temperatures (S + 1)/S times as large as these classical ones.", "With a U the couplings and magnons may still be too strong. Classical spins order too low, which can hide that in the temperature.", "An element's sites are numbered as they come in the structure.", "The remaining notes are on the crystal's structure and ground state.", "The measured crystal that matches it was made under high pressure, and may be only metastable at normal pressure.", "In our tests on oxides, the gap in r²SCAN with a U missed measured ones by 0.5 eV on average, and was about as often too wide as too narrow.", "r²SCAN+U can choose the wrong magnetic order, or give one to a crystal that really has none."], "caution": "Some of these results are doubtful; see the notes after them.", "values": {"neel_temperature_K": 23, "mean_field_temperature_K": 50, "curie_weiss_temperature_K": 34, "model_keeps_the_order": true, "magnon_bandwidth_meV": 12, "fastest_magnon_speed_km_per_s": 0.67, "slowest_magnon_speed_km_per_s": 0.45, "mean_spins_with_what_they_induce_μB": {"Fe1": 4.0, "Fe2": 4.0}, "chief_couplings": [{"pair": "Fe1–Fe2", "distance_Å": 3.06, "neighbours": 1, "spins": "parallel", "J_meV": 4.54}, {"pair": "Fe1–Fe2", "distance_Å": 3.25, "neighbours": 1, "spins": "parallel", "J_meV": 1.69}, {"pair": "Fe1–Fe2", "distance_Å": 4.85, "neighbours": 1, "spins": "opposed", "J_meV": -0.27}, {"pair": "Fe1–Fe2", "distance_Å": 4.92, "neighbours": 1, "spins": "opposed", "J_meV": -0.22}, {"pair": "Fe1–Fe2", "distance_Å": 5.64, "neighbours": 1, "spins": "opposed", "J_meV": -0.36}, {"pair": "Fe1–Fe1", "distance_Å": 3.15, "neighbours": 2, "spins": "parallel", "J_meV": 4.11}, {"pair": "Fe1–Fe1", "distance_Å": 5.56, "neighbours": 1, "spins": "opposed", "J_meV": -0.44}, {"pair": "Fe2–Fe2", "distance_Å": 5.4, "neighbours": 2, "spins": "opposed", "J_meV": -0.15}, {"pair": "Fe2–Fe2", "distance_Å": 5.98, "neighbours": 1, "spins": "opposed", "J_meV": -0.61}]}, "measured": ["Measured: Curie-Weiss temperature 27.4 K (orthoferrosilite).", "Measured: Curie-Weiss temperature 30 K (orthoferrosilite, orthorhombic pyroxene).", "Measured: Néel temperature -233 °C (ferrosilite).", "Measured: Néel temperature 37 K (orthopyroxene, Mössbauer spectroscopy)."], "structure": {"cell": {"a": 5.258, "b": 18.475, "c": 9.092}, "sites": [["Fe", "8c", 0.1261, 0.1246, 0.1551], ["Fe", "8c", 0.1297, 0.1226, 0.5126], ["Si", "8c", 0.049, 0.7265, 0.6609], ["Si", "8c", 0.2151, 0.0262, 0.8337], ["O", "8c", 0.0381, 0.6863, 0.1587], ["O", "8c", 0.0562, 0.6863, 0.504], ["O", "8c", 0.0803, 0.552, 0.7039], ["O", "8c", 0.183, 0.1969, 0.7349], ["O", "8c", 0.1918, 0.5662, 0.9807], ["O", "8c", 0.2174, 0.5617, 0.3348]], "relaxed_in": "r²SCAN+U (U = 2.5 eV on Fe)", "starting_structure": "a measured one from the Crystallography Open Database"}, "ground_state": {"method": "r²SCAN+U", "program": "dft", "energy_above_hull_meV_per_atom": 0, "magnetic_order": "antiferromagnetic"}, "notes_on_the_results": {"notes": ["They are fitted to E = −Σ J e·e over pairs of unit vectors, so a positive J favours parallel spins. There are 16 couplings, out to 6.0 Å, which take in those of longer bonds. Of the couplings, 7 are too small to tell from none, and taken as none. The fit misses the energies by 0.10 meV per spin, where those energies span 9.8 meV per spin. So large a misfit could hide weak couplings that matter, so the results are rough.", "All of one atom's couplings add up to: Fe1 +15.7, Fe2 +7.98 meV. In such a sum each counts as positive where it favours this order. In the model, parallel spins lie 1.5 meV per spin above this order, with the structure held.", "In the model this order is stable against every small turn, so no spiral, canting or other order lies lower."]}, "run_times": {"this_property": ["r²SCAN+U single point, 23 runs (spin-polarised): from 24 s (80 atoms, 12 k-points) to 4.8 min (160 atoms, 8 k-points) on 16 vCPUs, summing to 38 min.", "UppASD, classical Heisenberg Monte Carlo temperature scan with the model's ground state and spin waves (16 spins and 64 couplings per cell, supercells of some thousands of spins): 23 s on 16 vCPUs (Intel Xeon).", "Together these used 10 vCPU-hours."]}}